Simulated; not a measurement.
{"material": "Al(111) on Mo₂N(100) (anti-anatase structure)", "family": "metal films on ceramics with which they would react", "design": {"metal": "Al(111)", "substrate": "Mo2N(100)"}, "interface": "Al(111) on Mo₂N(100) (anti-anatase structure)", "metal_structure": "fcc", "model": "A clean film on a clean face, at 0 K. It is strained to a common cell with at least six of its atoms to a layer, and never to a smaller one or a multiple of that, even where the two lattices match, so it usually meets the face at many different sites. The work of adhesion is the work to part them, or twice the metal's surface energy if that is less. The contact angle follows from it by the Young–Dupré equation.", "method": "r²SCAN+rVV10 with PAW at 450 eV, in the DFT code. The learned potential PET-MAD searched for the face's reconstruction and the film's placing, and DFT relaxed the lowest that it found, with the ceramic's lower half held and the film's outer layers rigid. There is no dipole correction. Each material's crystal and surface energy, and an insulator's band edges, were calculated once beforehand, and aren't among this design's timed runs.", "check_against_measurements": {"summary": "This method failed its check. On 45 pairs that would react, changes in the work of adhesion were 1.3 J/m² from those of liquid drops, mostly read at second hand, where 0.45 was allowed and predicting none gives 0.94. Under half of the large changes had the right sign. The drops' works were divided by 0.78, for temperature. A real drop lies on the products of its reaction, while this film lies on the unreacted crystal. The angle was not scored, and the height and any barrier are unchecked.", "properties": {}}, "work_of_adhesion_J_per_m2": 2.06, "work_to_part_J_per_m2": 2.66, "work_to_part_before_sides_relax_J_per_m2": 3.51, "work_to_part_by_PET_MAD_J_per_m2": 2.32, "given_back_as_sides_relax_J_per_m2": {"film": 0.44, "ceramic": 0.4}, "contact_angle_degrees": 0, "metal_surface_energy_J_per_m2": 1.03, "ceramic_surface_energy_mean_of_both_faces_J_per_m2": 2.39, "first_layer_above_highest_ceramic_atom_angstrom": 2.17, "first_layer_to_nearest_ceramic_atom": {"Al–Mo": {"least_angstrom": 2.56, "mean_angstrom": 2.68, "film_atoms": 14, "film_atoms_near_the_least": 14, "near_means_within_angstrom": 0.35}, "Al–N": {"least_angstrom": 2.04, "mean_angstrom": 2.93, "film_atoms": 14, "film_atoms_near_the_least": 4, "near_means_within_angstrom": 0.35}}, "in_the_top_angstrom_of_a_cell_of_the_bare_face": "2 N and 4 Mo", "area_angstrom2": 100.7, "film_principal_strains": [0.0589, -0.0142], "angle_as_laid_between_film_shortest_in_plane_bond_and_face_shortest_repeat_degrees": 11.7, "k_mesh": [3, 2, 1], "crystals": ["Mo₂N is indexed in I41/amd, with a = 4.248 Å, c = 7.903 Å, as DFT relaxed it. It started from the Crystallography Open Database's entry 1541975, which PET-MAD relaxed first."], "structure_relaxed_by_PET_MAD": {"cell_angstrom": [[0.0, 7.903, 0.0], [-12.743, 0.0, 0.0], [0.0, 0.0, 26.633]], "elements": ["Mo", "Mo", "Mo", "Mo", "Mo", "Mo", "Mo", "Mo", "Mo", "Mo", "Mo", "Mo", "N", "N", "N", "N", "N", "N", "Mo", "Mo", "Mo", "Mo", "Mo", "Mo", "Mo", "Mo", "Mo", "Mo", "Mo", "Mo", "N", "N", "N", "N", "N", "N", "Mo", "Mo", "Mo", "Mo", "Mo", "Mo", "Mo", "Mo", "Mo", "Mo", "Mo", "Mo", "N", "N", "N", "N", "N", "N", "Mo", "Mo", "Mo", "Mo", "Mo", "Mo", "Mo", "Mo", "Mo", "Mo", "Mo", "Mo", "N", "N", "N", "N", "N", "N", "Al", "Al", "Al", "Al", "Al", "Al", "Al", "Al", "Al", "Al", "Al", "Al", "Al", "Al", "Al", "Al", "Al", "Al", "Al", "Al", "Al", "Al", "Al", "Al", "Al", "Al", "Al", "Al", "Al", "Al", "Al", "Al", "Al", "Al", "Al", "Al", "Al", "Al", "Al", "Al", "Al", "Al", "Al", "Al", "Al", "Al", "Al", "Al", "Al", "Al", "Al", "Al", "Al", "Al", "Al", "Al"], "positions_angstrom": [[-6.37, 0.014, 5.732], [-2.122, 0.014, 5.732], [-10.618, 0.014, 5.732], [-6.371, 4.14, 5.71], [-2.123, 4.14, 5.71], [-10.619, 4.14, 5.71], [-8.495, 1.969, 5.732], [-4.248, 1.969, 5.732], [0.0, 1.969, 5.732], [-8.494, 5.746, 5.711], [-4.247, 5.746, 5.711], [-12.742, 5.746, 5.711], [-6.372, 2.104, 5.5], [-2.124, 2.104, 5.5], [-10.62, 2.104, 5.5], [-8.495, 7.781, 5.5], [-4.247, 7.781, 5.5], [-12.743, 7.781, 5.5], [-8.496, 3.841, 7.729], [-4.248, 3.841, 7.729], [0.0, 3.841, 7.729], [-8.496, 0.11, 7.729], [-4.248, 0.11, 7.729], [0.0, 0.11, 7.729], [-6.372, 6.038, 7.729], [-2.124, 6.038, 7.729], [-10.619, 6.038, 7.729], [-6.372, 1.866, 7.729], [-2.124, 1.866, 7.729], [-10.619, 1.866, 7.729], [-8.496, 5.928, 7.729], [-4.248, 5.928, 7.729], [0.0, 5.928, 7.729], [-6.372, 3.952, 7.729], [-2.124, 3.952, 7.729], [-10.619, 3.952, 7.729], [-6.368, 7.751, 9.935], [-2.139, 7.701, 9.894], [-10.609, 7.74, 9.914], [-6.374, 4.056, 9.931], [-2.137, 4.011, 9.965], [-10.599, 4.076, 9.926], [-8.494, 2.146, 9.934], [-4.253, 2.146, 9.935], [0.013, 2.199, 9.901], [-8.486, 5.844, 9.941], [-4.261, 5.803, 9.922], [0.009, 5.879, 9.962], [-6.37, 1.938, 9.866], [-2.118, 1.883, 9.846], [-10.624, 1.947, 9.849], [-8.501, 0.056, 9.856], [-4.25, 0.033, 9.863], [-0.007, 0.11, 9.834], [-8.504, 3.763, 12.003], [-4.234, 3.818, 12.0], [-12.736, 3.759, 12.009], [-8.462, 0.046, 12.02], [-4.294, 0.153, 12.014], [-12.756, -0.05, 11.869], [-6.373, 6.1, 11.982], [-2.124, 6.138, 11.99], [-10.629, 6.079, 11.99], [-6.389, 1.921, 12.035], [-2.107, 2.029, 11.9], [-10.595, 1.822, 11.99], [-8.508, 5.848, 11.993], [-4.243, 5.944, 11.968], [0.002, 5.825, 12.04], [-6.366, 4.015, 11.983], [-2.122, 4.06, 12.044], [-10.624, 3.947, 11.974], [-14.299, 6.112, 14.639], [-13.335, 11.686, 14.678], [-12.584, 9.494, 13.837], [-17.09, 6.302, 14.049], [-15.957, 3.976, 14.52], [-15.063, 8.32, 13.878], [-19.296, 7.841, 14.01], [-19.036, 4.042, 14.037], [-17.345, 9.756, 14.048], [-23.025, 8.046, 14.022], [-21.297, 5.803, 14.042], [-21.048, 9.895, 13.987], [-24.378, 5.9, 14.514], [-23.269, 11.424, 14.052], [-14.011, 8.091, 16.477], [-13.02, 5.324, 16.781], [-12.144, 10.247, 16.541], [-16.732, 8.603, 16.508], [-15.948, 5.809, 16.65], [-14.911, 10.783, 16.671], [-19.461, 9.202, 16.448], [-18.6, 6.426, 16.468], [-17.672, 11.403, 16.548], [-22.169, 9.818, 16.458], [-21.287, 6.974, 16.526], [-20.35, 4.169, 16.475], [-23.989, 7.596, 16.551], [-23.051, 4.667, 16.564], [-13.714, 9.728, 18.83], [-12.804, 6.905, 18.83], [-11.894, 4.082, 18.83], [-16.445, 10.292, 18.83], [-15.535, 7.469, 18.83], [-14.625, 4.647, 18.83], [-19.176, 10.856, 18.83], [-18.266, 8.034, 18.83], [-17.356, 5.211, 18.83], [-21.907, 11.421, 18.83], [-20.996, 8.598, 18.83], [-20.086, 5.776, 18.83], [-23.727, 9.163, 18.83], [-22.817, 6.34, 18.83], [-14.321, 6.34, 21.133], [-13.411, 11.421, 21.133], [-12.501, 8.598, 21.133], [-17.052, 6.905, 21.133], [-16.142, 4.082, 21.133], [-15.232, 9.163, 21.133], [-19.783, 7.469, 21.133], [-18.872, 4.647, 21.133], [-17.962, 9.727, 21.133], [-22.513, 8.034, 21.133], [-21.603, 5.211, 21.133], [-20.693, 10.292, 21.133], [-24.334, 5.776, 21.133], [-23.424, 10.856, 21.133]]}, "structure_relaxed_by_DFT": {"cell_angstrom": [[0.0, 7.903, 0.0], [-12.743, 0.0, 0.0], [0.0, 0.0, 26.633]], "elements": ["Mo", "Mo", "Mo", "Mo", "Mo", "Mo", "Mo", "Mo", "Mo", "Mo", "Mo", "Mo", "N", "N", "N", "N", "N", "N", "Mo", "Mo", "Mo", "Mo", "Mo", "Mo", "Mo", "Mo", "Mo", "Mo", "Mo", "Mo", "N", "N", "N", "N", "N", "N", "Mo", "Mo", "Mo", "Mo", "Mo", "Mo", "Mo", "Mo", "Mo", "Mo", "Mo", "Mo", "N", "N", "N", "N", "N", "N", "Mo", "Mo", "Mo", "Mo", "Mo", "Mo", "Mo", "Mo", "Mo", "Mo", "Mo", "Mo", "N", "N", "N", "N", "N", "N", "Al", "Al", "Al", "Al", "Al", "Al", "Al", "Al", "Al", "Al", "Al", "Al", "Al", "Al", "Al", "Al", "Al", "Al", "Al", "Al", "Al", "Al", "Al", "Al", "Al", "Al", "Al", "Al", "Al", "Al", "Al", "Al", "Al", "Al", "Al", "Al", "Al", "Al", "Al", "Al", "Al", "Al", "Al", "Al", "Al", "Al", "Al", "Al", "Al", "Al", "Al", "Al", "Al", "Al", "Al", "Al"], "positions_angstrom": [[-6.37, 0.014, 5.732], [-2.122, 0.014, 5.732], [-10.618, 0.014, 5.732], [-6.371, 4.14, 5.71], [-2.123, 4.14, 5.71], [-10.619, 4.14, 5.71], [-8.495, 1.969, 5.732], [-4.248, 1.969, 5.732], [0.0, 1.969, 5.732], [-8.494, 5.746, 5.711], [-4.247, 5.746, 5.711], [-12.742, 5.746, 5.711], [-6.372, 2.104, 5.5], [-2.124, 2.104, 5.5], [-10.62, 2.104, 5.5], [-8.495, 7.781, 5.5], [-4.247, 7.781, 5.5], [-12.743, 7.781, 5.5], [-8.496, 3.841, 7.729], [-4.248, 3.841, 7.729], [0.0, 3.841, 7.729], [-8.496, 0.11, 7.729], [-4.248, 0.11, 7.729], [0.0, 0.11, 7.729], [-6.372, 6.038, 7.729], [-2.124, 6.038, 7.729], [-10.619, 6.038, 7.729], [-6.372, 1.866, 7.729], [-2.124, 1.866, 7.729], [-10.619, 1.866, 7.729], [-8.496, 5.928, 7.729], [-4.248, 5.928, 7.729], [0.0, 5.928, 7.729], [-6.372, 3.952, 7.729], [-2.124, 3.952, 7.729], [-10.619, 3.952, 7.729], [-6.374, 7.769, 9.897], [-2.142, 7.74, 9.871], [-10.612, 7.744, 9.881], [-6.383, 4.066, 9.945], [-2.143, 4.045, 9.928], [-10.599, 4.053, 9.943], [-8.496, 2.11, 9.893], [-4.252, 2.124, 9.894], [0.005, 2.152, 9.862], [-8.489, 5.812, 9.95], [-4.265, 5.82, 9.94], [0.001, 5.848, 9.93], [-6.369, 1.96, 9.873], [-2.119, 1.924, 9.883], [-10.624, 1.938, 9.865], [-8.499, 0.017, 9.873], [-4.248, 0.027, 9.88], [-0.007, 0.069, 9.866], [-8.517, 3.74, 11.989], [-4.209, 3.78, 11.994], [-12.75, 3.713, 11.993], [-8.461, 0.085, 12.018], [-4.291, 0.157, 12.018], [-12.77, -0.065, 11.905], [-6.374, 6.118, 11.996], [-2.11, 6.121, 11.958], [-10.653, 6.097, 11.974], [-6.381, 1.899, 12.008], [-2.103, 1.973, 11.954], [-10.609, 1.792, 11.997], [-8.516, 5.865, 11.997], [-4.244, 5.927, 11.983], [-0.003, 5.781, 11.976], [-6.364, 4.007, 11.983], [-2.106, 4.038, 11.972], [-10.627, 3.935, 11.993], [-14.199, 6.171, 14.546], [-13.25, 11.693, 14.63], [-12.566, 9.368, 13.953], [-17.06, 6.292, 14.045], [-15.858, 3.952, 14.432], [-15.171, 8.399, 14.016], [-19.349, 7.781, 14.063], [-19.004, 4.126, 14.025], [-17.468, 9.765, 14.121], [-22.876, 8.101, 14.114], [-21.329, 5.708, 14.032], [-20.931, 9.947, 14.036], [-24.278, 5.926, 14.494], [-23.271, 11.35, 14.075], [-13.936, 8.112, 16.438], [-12.979, 5.337, 16.696], [-12.083, 10.302, 16.516], [-16.675, 8.566, 16.455], [-15.847, 5.794, 16.569], [-14.854, 10.8, 16.598], [-19.394, 9.223, 16.423], [-18.527, 6.365, 16.445], [-17.612, 11.441, 16.488], [-22.134, 9.811, 16.434], [-21.219, 6.982, 16.439], [-20.313, 4.143, 16.438], [-23.949, 7.595, 16.526], [-22.991, 4.683, 16.515], [-13.658, 9.744, 18.742], [-12.748, 6.921, 18.742], [-11.838, 4.099, 18.742], [-16.389, 10.308, 18.742], [-15.478, 7.486, 18.742], [-14.568, 4.663, 18.742], [-19.119, 10.873, 18.742], [-18.209, 8.05, 18.742], [-17.299, 5.228, 18.742], [-21.85, 11.437, 18.742], [-20.94, 8.615, 18.742], [-20.03, 5.792, 18.742], [-23.671, 9.179, 18.742], [-22.76, 6.357, 18.742], [-14.265, 6.357, 21.045], [-13.355, 11.437, 21.045], [-12.444, 8.615, 21.045], [-16.996, 6.921, 21.045], [-16.085, 4.099, 21.045], [-15.175, 9.179, 21.045], [-19.726, 7.486, 21.045], [-18.816, 4.663, 21.045], [-17.906, 9.744, 21.045], [-22.457, 8.05, 21.045], [-21.547, 5.228, 21.045], [-20.636, 10.308, 21.045], [-24.277, 5.792, 21.045], [-23.367, 10.873, 21.045]]}, "work_of_adhesion_is_capped": "The calculated work to part is larger than the metal's own work of cohesion, so the work of adhesion is the latter. The work to part is the interface's, and a margin of under about 0.1 J/m² doesn't settle which would break first.", "notes_on_the_results": {"warnings": ["By PET-MAD's energies of known phases, these two would react, by 0.62 eV an atom. This is their contact before any new phase has grown."]}, "run_times": ["search of a film's placings with PET-MAD (128 atoms): 112 s on 16 vCPUs (AMD EPYC).", "r²SCAN+rVV10 relaxation of a slab, 5 runs (56 to 128 atoms): 48 to 601 s each on 16 vCPUs (AMD EPYC, Intel Xeon)."]}